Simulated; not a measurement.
{"formula": "SrIn2S4", "space_group": "Fddd", "property": "point defect", "of": {"defect": "F on S's site", "site": ["S", "32h", 0.0014, 0.0888, 0.5]}, "method": {"name": "HSE06 supercell at one k-point, with the atoms held where r²SCAN+rVV10 left them after a search in PBEsol, and corrected for its size", "program": "VASP 6.6.1, with our DFT code for the band gap and the permittivities, and pydefect 0.10.1 for the correction"}, "notes": ["Charges from +1 to −1 were calculated, in a supercell of 56 atoms whose images lie 12.3 Å apart. There, at one mean-value k-point, away from Γ, VASP relaxed twelve defect structures with PBEsol, and then, with r²SCAN+rVV10, the best at each charge that the defect held. A relaxation stops, often at its first step in the second functional, once it is predicted to gain under 4 meV more in the first or 8 meV in the second, and that gain is counted. One that runs out of steps may have up to 50 meV left. The size correction (after Kumagai and Oba) uses a static permittivity of 8.1 to 10.9 by axis. Of three sites it is on the one that is lowest at a charge of +1, by 0.01 and 0.20 eV in PBEsol. Its other charges were started only there, and on another site its levels may differ. Of the four sites that S has, only three were calculated.", "Only the nearest neighbours are listed, so longer bonds may be left out.", "The remaining notes are on the crystal's structure and ground state.", "The gap in r²SCAN+rVV10 is typically 20 to 30% too narrow, by our tests."], "caution": "Some of these results are doubtful; see the notes after them.", "values": {"host_band_gap_eV": 3.22, "stable_charges": [1, -1], "further_charges_may_be_stable": true, "transition_levels": [{"charges": "+1/-1", "above_valence_band_eV": 2.52, "below_conduction_band_eV": 0.7}]}, "structure": {"origin_choice": 2, "cell": {"a": 13.066, "b": 20.901, "c": 21.098}, "sites": [["Sr", "8a", 0.125, 0.125, 0.125], ["Sr", "8b", 0.125, 0.125, 0.625], ["Sr", "16f", 0.125, 0.3717, 0.125], ["In", "32h", 0.0911, 0, 0.9464], ["In", "32h", 0.1242, 0.2507, 0.488], ["S", "32h", -0.0011, 0.0895, 0.9997], ["S", "32h", 0.006, 0.0016, 0.1565], ["S", "32h", 0.0014, 0.0888, 0.5], ["S", "32h", 0.0182, -0.0014, 0.6628]], "relaxed_in": "r²SCAN+rVV10", "starting_structure": "a measured one from the Crystallography Open Database"}, "ground_state": {"method": "r²SCAN+rVV10", "program": "our DFT code", "energy_above_hull_meV_per_atom": 0, "magnetic_order": "none"}, "notes_on_the_results": {"notes": ["VASP then ran HSE06 on four of the defect's structures and on the perfect cell, with the atoms held. Those are the states that were stable in r²SCAN or might become so, and the hybrid hasn't tested any other charge. The valence-band top is the perfect cell's highest level, moved by r²SCAN's step from its k-point to the true top, and the gap of 3.2 eV is HSE06's by our DFT code.", "As the Fermi level rises through the gap, the defect's charge goes from +1 to −1. (+1/−1) lies 2.52 eV above the valence-band top and 0.70 eV below the conduction-band bottom. It takes more than one electron at once, but there the charge 0 lies 0.06 eV higher, so near that a negative U isn't shown.", "Counting from the valence-band top, the study from r²SCAN+rVV10's energies, in the same gap, has (+1/0) at 2.17 eV; (0/−1) unsettled at 2.66 eV. That study's energy at a charge of 0 isn't plain r²SCAN's, whose self-interaction tends to spread a carrier. The trapped electron's energy is taken from its orbital, as calculated in the same structure without that carrier. Not all of that study's levels are settled.", "At a charge of +1, it has 2 In at 2.21 Å, where S had 2 In at 2.49 Å and 2 Sr at 3.18 to 3.22 Å (of which 2 Sr are now 3.54 to 3.61 Å away), and lies 0.7 Å off the site. At a charge of −1, it has 2 In at 2.23 to 2.67 Å and 1 Sr at 2.40 Å, where S had 2 In at 2.49 Å and 2 Sr at 3.18 to 3.22 Å (of which 1 Sr is now 4.16 Å away and 1 In is now 3.52 Å away), and lies 1.2 Å off the site.", "With self-interaction taken out, the study in r²SCAN traps an electron 1.05 eV from the conduction-band bottom, at a charge of 0. Methods can differ by half an eV or more on such a carrier, even on one structure.", "HSE06 often makes so wide a gap too narrow, by a few tenths of an eV or, in the widest, by over 2 eV, so levels may lie further from one edge or both than is given, and one just inside the true gap may be missed."], "on_the_method": {"known_error": "Twenty donors' levels were 0.13 eV from measured ones on average, but the eight deeper than 0.1 eV were 0.3 off and the worst 1.2."}}, "run_times": {"this_property": ["Our DFT code, r²SCAN single point, 2 runs (56 atoms): 15 s (2×2×2 k-mesh) and 24 s (3×3×3 k-mesh) on 16 vCPUs (AMD EPYC).", "Our DFT code, r²SCAN single point with band energies, 2 runs (56 atoms, 2×2×2 k-mesh): 33 s (bands at 11 k-points) and 68 s (bands at 36 k-points) on 16 vCPUs (AMD EPYC).", "Our DFT code, HSE06 single point with band energies (56 atoms, 4 k-points, bands at 2 k-points): 4.2 min on 32 vCPUs (AMD EPYC).", "Our DFT code, r²SCAN single point with band energies (56 atoms, 3×3×3 k-mesh, bands at 4 k-points): 26 s on 16 vCPUs (AMD EPYC).", "Our DFT code, r²SCAN DFPT Γ-point phonons, permittivity and Born charges with their ground state (56 atoms, 16 k-points, further k-points of its own for the field's response): 10 min on 16 vCPUs (AMD EPYC).", "pydefect, finite-size charge corrections, 16 runs: 2 to 4 s each on 4 vCPUs, summing to 41 s.", "Its runs, timed or not, include those on the perfect crystal, and the semilocal search for the defect's structures."]}}